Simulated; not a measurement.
{"formula": "CaB2O2(OH)4", "space_group": "C2/c", "property": "phonon spectrum", "method": {"name": "harmonic phonons by finite displacements in r²SCAN", "program": "The DFT code for the forces and phonopy 4.13 for the interpolation, with our own scripts for the force constants and sums", "known_error": "In our tests of r²SCAN on insulators without moments, the highest optical frequency at Γ, without any longitudinal shift, was typically 1.3% from the measured one (91 crystals) and the entropy at 298 K 1.2% (62), with nine in ten within about 6 and 4%, but one soft polar mode was 30% too low."}, "notes": ["The force constants are from frozen waves at 9 distinct wavevectors, on a superlattice that is at least 13 Å across.", "The LO–TO splitting is from Born charges and ε∞ found by perturbation theory with r²SCAN.", "The optical frequencies at Γ are without the shift of the longitudinal modes.", "The sums over the modes are given whether or not the crystal survives to each temperature, and leave out anharmonicity and thermal expansion.", "An instability between the calculated wavevectors could be missed, as could a weak one to a uniform strain.", "The Debye temperature is that of a Debye spectrum with the same mean frequency, and can lie far from the usual one, which rests on the sound waves.", "The dispersion's lines are in the reciprocal axes of the conventional cell, and run from Γ up to the wave that doubles the primitive cell. A point with * is interpolated, which is least sure for the lowest branches, and can make a real mode imaginary. At ζ = 0 the longitudinal modes have their shift for that direction.", "Wavevectors q are in the reciprocal axes of the conventional cell.", "The remaining notes are on the crystal's structure and ground state.", "The gap in r²SCAN is typically 20 to 30% too narrow, by our tests."], "structure": {"cell": {"a": 10.02, "b": 9.524, "c": 4.42, "beta": 90.97}, "sites": [["Ca", "4e", 0, 0.2101, 0.25], ["H", "8f", 0.1149, 0.4759, 0.369], ["H", "8f", 0.2025, 0.2801, 0.7262], ["B", "8f", 0.2082, 0.0689, 0.8113], ["O", "8f", 0.1429, 0.2007, 0.7061], ["O", "8f", 0.142, 0.4166, 0.1997], ["O", "8f", 0.1669, 0.049, 0.1238]], "relaxed_in": "r²SCAN", "starting_structure": "a measured one from the Crystallography Open Database"}, "values": {"has_imaginary_modes": false, "highest_frequency_cm-1": 3710, "optical_frequencies_at_gamma_cm-1": [89, 117, 127, 146, 150, 179, 192, 194, 196, 214, 219, 221, 252, 275, 296, 297, 308, 323, 334, 348, 366, 396, 400, 407, 416, 433, 436, 504, 518, 518, 534, 554, 564, 625, 630, 643, 674, 678, 686, 690, 723, 732, 737, 800, 805, 884, 890, 925, 936, 950, 955, 963, 965, 966, 985, 999, 1011, 1049, 1060, 1161, 1169, 1186, 1187, 1276, 1294, 1310, 1313, 3369, 3374, 3481, 3482, 3680, 3680, 3691, 3698], "highest_longitudinal_frequency_at_gamma_cm-1": 3709, "frequencies_at_zone_boundary_cm-1": {"q = (0, 0, 1/2)": [66, 66, 109, 109, 162, 162, 176, 176, 183, 183, 204, 204, 217, 217, 274, 274, 281, 281, 308, 308, 333, 333, 385, 385, 388, 388, 472, 472, 473, 473, 497, 497, 536, 536, 541, 541, 616, 616, 633, 633, 676, 676, 745, 745, 754, 754, 801, 801, 845, 845, 879, 879, 921, 921, 983, 983, 1008, 1008, 1045, 1045, 1098, 1098, 1154, 1154, 1205, 1205, 1288, 1288, 1324, 1324, 3436, 3436, 3450, 3450, 3685, 3685, 3687, 3687], "q = (1, 0, 0)": [71, 72, 97, 115, 119, 148, 150, 157, 183, 201, 203, 207, 210, 234, 239, 267, 274, 280, 282, 311, 316, 338, 348, 368, 401, 401, 408, 415, 424, 450, 508, 516, 519, 539, 545, 571, 625, 633, 640, 681, 682, 686, 690, 713, 734, 737, 790, 825, 897, 911, 911, 938, 947, 951, 954, 969, 979, 984, 985, 1006, 1023, 1114, 1158, 1159, 1190, 1266, 1267, 1286, 1307, 1345, 3370, 3374, 3477, 3491, 3680, 3682, 3688, 3710], "q = (1/2, 1/2, 0)": [76, 83, 87, 102, 113, 127, 133, 161, 183, 194, 205, 207, 210, 221, 233, 252, 265, 279, 310, 314, 327, 331, 348, 364, 401, 406, 415, 417, 417, 438, 513, 514, 523, 532, 557, 562, 624, 632, 648, 657, 681, 683, 708, 714, 734, 735, 802, 817, 894, 905, 929, 934, 951, 955, 963, 969, 971, 988, 990, 1012, 1052, 1095, 1163, 1172, 1201, 1227, 1273, 1296, 1310, 1326, 3370, 3374, 3480, 3490, 3680, 3680, 3695, 3706], "q = (1/2, 1/2, 1/2)": [81, 94, 119, 127, 151, 153, 166, 170, 180, 199, 201, 214, 225, 233, 253, 256, 280, 283, 302, 317, 332, 346, 372, 377, 389, 393, 465, 472, 476, 478, 495, 498, 533, 535, 543, 545, 614, 622, 628, 635, 677, 679, 738, 743, 748, 763, 801, 810, 830, 838, 894, 899, 905, 906, 978, 994, 1002, 1010, 1053, 1062, 1082, 1090, 1150, 1160, 1202, 1204, 1282, 1287, 1326, 1335, 3436, 3437, 3447, 3448, 3685, 3685, 3686, 3687], "q = (1, 0, 1/2)": [101, 101, 111, 111, 152, 152, 179, 179, 184, 184, 212, 212, 244, 244, 253, 253, 272, 272, 312, 312, 330, 330, 371, 371, 397, 397, 469, 469, 480, 480, 493, 493, 536, 536, 546, 546, 616, 616, 633, 633, 678, 678, 737, 737, 756, 756, 809, 809, 829, 829, 890, 890, 915, 915, 971, 971, 1027, 1027, 1061, 1061, 1069, 1069, 1152, 1152, 1206, 1206, 1283, 1283, 1335, 1335, 3437, 3437, 3446, 3446, 3684, 3684, 3689, 3689]}, "dispersion_cm-1": {"(ζ, 0, 0)": {"ζ = 0": [0, 0, 0, 89, 118, 127, 146, 150, 179, 194, 196, 214, 219, 221, 228, 252, 275, 296, 297, 323, 334, 347, 357, 366, 396, 400, 407, 417, 433, 436, 504, 518, 518, 534, 554, 564, 627, 630, 643, 675, 678, 685, 690, 723, 732, 737, 800, 805, 884, 925, 936, 938, 955, 963, 965, 966, 985, 988, 999, 1011, 1049, 1060, 1161, 1169, 1186, 1252, 1276, 1294, 1310, 1313, 3370, 3374, 3481, 3482, 3680, 3680, 3691, 3704], "ζ = 1/2*": [44, 65, 91, 108, 114, 138, 157, 161, 173, 191, 198, 207, 216, 226, 234, 250, 272, 278, 301, 317, 336, 340, 349, 367, 398, 400, 407, 418, 428, 441, 511, 514, 522, 531, 549, 568, 627, 632, 639, 679, 681, 683, 691, 718, 733, 737, 796, 813, 894, 909, 935, 942, 943, 958, 963, 968, 982, 983, 992, 1008, 1030, 1091, 1160, 1164, 1188, 1256, 1274, 1294, 1309, 1326, 3370, 3374, 3478, 3487, 3680, 3681, 3690, 3707], "ζ = 1": [71, 72, 97, 115, 119, 148, 150, 157, 183, 201, 203, 207, 210, 234, 239, 267, 274, 280, 282, 311, 316, 338, 348, 368, 401, 401, 408, 415, 424, 450, 508, 516, 519, 539, 545, 571, 625, 633, 640, 681, 682, 686, 690, 713, 734, 737, 790, 825, 897, 911, 911, 938, 947, 951, 954, 969, 979, 984, 985, 1006, 1023, 1114, 1158, 1159, 1190, 1266, 1267, 1286, 1307, 1345, 3370, 3374, 3477, 3491, 3680, 3682, 3688, 3710]}, "(0, ζ, 0)": {"ζ = 0": [0, 0, 0, 89, 117, 127, 146, 150, 179, 192, 196, 198, 214, 219, 252, 257, 275, 297, 304, 307, 324, 334, 348, 366, 396, 400, 414, 417, 433, 436, 504, 518, 519, 535, 554, 564, 625, 630, 643, 674, 678, 686, 690, 723, 732, 737, 800, 827, 884, 890, 927, 936, 950, 955, 963, 965, 966, 999, 1002, 1011, 1060, 1137, 1161, 1181, 1186, 1187, 1276, 1294, 1310, 1336, 3369, 3374, 3481, 3496, 3680, 3680, 3698, 3709], "ζ = 1/2*": [63, 80, 85, 105, 113, 126, 137, 154, 168, 199, 202, 209, 211, 218, 237, 262, 268, 293, 301, 302, 328, 330, 346, 366, 400, 409, 411, 415, 419, 443, 505, 517, 519, 537, 555, 564, 623, 635, 648, 656, 680, 684, 707, 714, 733, 735, 798, 827, 888, 905, 916, 928, 948, 958, 960, 965, 985, 987, 993, 1016, 1038, 1125, 1161, 1172, 1188, 1228, 1269, 1290, 1308, 1340, 3370, 3374, 3480, 3494, 3679, 3681, 3694, 3709], "ζ = 1": [71, 72, 97, 115, 119, 148, 150, 157, 183, 201, 203, 207, 210, 234, 239, 267, 274, 280, 282, 311, 316, 338, 348, 368, 401, 401, 408, 415, 424, 450, 508, 516, 519, 539, 545, 571, 625, 633, 640, 681, 682, 686, 690, 713, 734, 737, 790, 825, 897, 911, 911, 938, 947, 951, 954, 969, 979, 984, 985, 1006, 1023, 1114, 1158, 1159, 1190, 1266, 1267, 1286, 1307, 1345, 3370, 3374, 3477, 3491, 3680, 3682, 3688, 3710]}, "(0, 0, ζ)": {"ζ = 0": [0, 0, 0, 89, 127, 146, 150, 165, 179, 193, 194, 196, 214, 221, 225, 252, 275, 296, 297, 309, 323, 334, 348, 366, 396, 407, 416, 433, 436, 487, 504, 518, 518, 534, 554, 564, 625, 630, 643, 676, 678, 685, 690, 723, 737, 737, 800, 805, 884, 890, 925, 936, 951, 955, 963, 966, 985, 999, 1011, 1049, 1060, 1105, 1161, 1169, 1186, 1212, 1293, 1294, 1310, 1313, 3374, 3406, 3481, 3482, 3680, 3680, 3691, 3698], "ζ = 1/4": [47, 51, 93, 126, 137, 138, 170, 174, 187, 199, 205, 211, 211, 214, 215, 262, 290, 292, 299, 312, 321, 333, 363, 372, 391, 412, 442, 445, 449, 482, 488, 489, 531, 532, 550, 560, 625, 634, 661, 661, 669, 684, 705, 728, 748, 765, 779, 785, 866, 884, 889, 902, 938, 950, 959, 979, 993, 1030, 1039, 1044, 1058, 1109, 1157, 1163, 1190, 1213, 1288, 1293, 1318, 1318, 3395, 3421, 3468, 3474, 3681, 3681, 3689, 3694], "ζ = 1/2": [66, 66, 109, 109, 162, 162, 176, 176, 183, 183, 204, 204, 217, 217, 274, 274, 281, 281, 308, 308, 333, 333, 385, 385, 388, 388, 472, 472, 473, 473, 497, 497, 536, 536, 541, 541, 616, 616, 633, 633, 676, 676, 745, 745, 754, 754, 801, 801, 845, 845, 879, 879, 921, 921, 983, 983, 1008, 1008, 1045, 1045, 1098, 1098, 1154, 1154, 1205, 1205, 1288, 1288, 1324, 1324, 3436, 3436, 3450, 3450, 3685, 3685, 3687, 3687]}}, "density_of_states": {"bin_width_cm-1": 200, "percent_of_modes": [13, 19, 14, 15, 12, 10, 7, 0, 0, 0, 0, 0, 0, 0, 0, 0, 1, 4, 5]}, "mean_frequency_cm-1": 917, "mean_frequency_by_element_cm-1": {"Ca": 199, "H": 1727, "B": 854, "O": 518}, "debye_temperature_of_the_mean_frequency_K": 1759, "widest_gap_cm-1": 2024, "branch_groups": [{"branches": 36, "range_cm-1": [0, 571], "kinetic_energy_percent": {"O": 68, "Ca": 17}}, {"branches": 26, "range_cm-1": [614, 1137], "kinetic_energy_percent": {"O": 39, "B": 32, "H": 29}}, {"branches": 6, "range_cm-1": [1148, 1298], "kinetic_energy_percent": {"H": 72, "B": 19}}, {"branches": 2, "range_cm-1": [1307, 1345], "kinetic_energy_percent": {"H": 75, "B": 17}}, {"branches": 4, "range_cm-1": [3369, 3496], "kinetic_energy_percent": {"H": 94}}, {"branches": 4, "range_cm-1": [3679, 3710], "kinetic_energy_percent": {"H": 94}}], "zero_point_energy_meV_per_atom": 170.5, "vibrational_free_energy_meV_per_atom": {"50 K": 170, "100 K": 170, "200 K": 165, "298 K": 156, "600 K": 105, "1000 K": -5}, "vibrational_entropy_J_per_K_mol_atoms": {"50 K": 0.6, "100 K": 2.3, "200 K": 6.5, "298 K": 10.7, "600 K": 21.4, "1000 K": 31.4}, "isochoric_heat_capacity_J_per_K_mol_atoms": {"50 K": 1.3, "100 K": 4.0, "200 K": 8.6, "298 K": 12.2, "600 K": 18.2, "1000 K": 21.0}, "isochoric_specific_heat_at_298_K_J_per_g_K": 0.979, "mean_on_site_force_constant_N_per_m": {"Ca": 120, "H": 273, "B": 525, "O": 443}, "rms_displacement_along_one_axis_at_298_K_Å": {"Ca": 0.102, "H": 0.157, "B": 0.082, "O": 0.098}, "rms_displacement_along_one_axis_at_0_K_Å": {"Ca": 0.052, "H": 0.133, "B": 0.053, "O": 0.059}, "rms_displacement_by_axis_at_298_K_Å": {"Ca": {"a": 0.084, "b": 0.082, "c": 0.132}, "H": {"a": 0.151, "b": 0.143, "c": 0.175}, "B": {"a": 0.085, "b": 0.088, "c": 0.074}, "O": {"a": 0.098, "b": 0.099, "c": 0.097}}}, "ground_state": {"method": "r²SCAN", "program": "dft", "energy_above_hull_meV_per_atom": 1, "magnetic_order": "none"}, "notes_on_the_results": {"notes": ["The zone's boundary is listed only where a wave doubles the cell. The softest mode there has 51% of its kinetic energy on O and 43% on Ca."]}, "run_times": {"this_property": ["r²SCAN single point (26 atoms, 64 k-points): 15 s on 4 vCPUs (AMD EPYC).", "r²SCAN single point, 258 runs: from 6 s (26 atoms, 64 k-points) to 64 s (104 atoms, 16 k-points) on 16 vCPUs, summing to 80 min.", "r²SCAN DFPT permittivity and Born charges with their ground state (26 atoms, 40 k-points, further k-points of its own for the field's response): 11 s on 16 vCPUs (AMD EPYC).", "phonopy, phonon spectrum and thermal properties from given force constants (26 atoms): 10 s on 4 vCPUs (AMD EPYC).", "phonopy, phonon density of states from given force constants (26 atoms): 4 s on 4 vCPUs (AMD EPYC).", "phonopy, phonon dispersion from given force constants (26 atoms): 2 s on 4 vCPUs (AMD EPYC).", "Together these used 21 vCPU-hours."]}}